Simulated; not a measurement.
{"formula": "CoPaI6", "space_group": "P-31m", "property": "effective masses", "method": {"name": "r²SCAN+U+rVV10 without spin–orbit coupling or phonons, as the bare bands' conductivity masses, averaged over each edge's carriers at 300 K", "program": "The DFT code and BoltzTraP2 26.3.1"}, "notes": ["A carrier's mass is the harmonic mean over directions.", "The distance to the next band is the least at one k-point, among the states within 0.1 eV of the edge.", "The masses are averaged over magnetic domains.", "The moments are held in their order, which a real crystal may have lost at 300 K. Another order, even of nearly the same energy, can halve or double a heavy mass.", "Values are capped at 50 mₑ. A heavier mass is only rough, and the interpolation's noise can make it far too light.", "These masses can depend strongly on the U, and with the same U two codes differed by a quarter in one of our tests. Real carriers in such a crystal may hop as small polarons, which are left out.", "In reality an actinide's 5f bands are much changed by spin–orbit coupling and by correlation, which are left out, so the figures for any edge that is made of them are only a rough guide.", "The remaining notes are on the crystal's structure and ground state.", "Few compounds of Pa have been made, so a missing competing phase is likelier than usual.", "In our tests on five chlorides and bromides, the gap in r²SCAN with a U was up to 1.5 eV too narrow.", "With spin–orbit coupling a gap in r²SCAN+U+rVV10 is usually too narrow, so it needn't be nearer the real one than the gap without.", "r²SCAN+U+rVV10 can choose the wrong magnetic order, or give one to a crystal that really has none."], "caution": "Some of these results are doubtful; see the notes after them.", "values": {"electron_mass_mₑ": 14, "electron_masses_by_direction_mₑ": {"in the ab plane": "over 50", "along c": 5.0}, "electron_density_of_states_mass_mₑ": 9.1, "effective_density_of_conduction_states_at_300_K_per_cm3": 6.9e+20, "distance_to_the_next_conduction_band_of_its_spin_eV": 0.04, "hole_mass_mₑ": 14, "hole_masses_by_direction_mₑ": {"in the ab plane": 12, "along c": 22}, "hole_density_of_states_mass_mₑ": 9.6, "effective_density_of_valence_states_at_300_K_per_cm3": 7.4e+20, "distance_to_the_next_valence_band_of_its_spin_eV": 0.0}, "structure": {"cell": {"a": 7.266, "c": 6.713}, "sites": [["Co", "1a", 0, 0, 0], ["Pa", "1b", 0, 0, 0.5], ["I", "6k", 0.3247, 0, 0.2387]], "relaxed_in": "r²SCAN+U+rVV10 (U = 2.3 eV on Co)", "starting_structure": "a calculated one from the Alexandria database"}, "ground_state": {"method": "r²SCAN+U+rVV10", "program": "dft", "energy_above_hull_meV_per_atom": 0, "magnetic_order": "antiferromagnetic", "kind_of_order_is_decided_in_this_method": false}, "notes_on_the_results": {"notes": ["Electrons: 120 mₑ in the ab plane and 5.00 along c, with a harmonic mean of 13.8. Their density-of-states mass, with all bands and valleys, is 9.07 mₑ. At the edge's own wavevector, the next band of its spin lies 0.14 eV higher. Among the states within 0.1 eV of the edge, that vertical distance falls to about 0.04 eV.", "The magnetic cell is twice as large as the crystal's primitive cell. That folds the bands, so the next band can be the same one, brought from another wavevector.", "A check of the slopes at some points suggests that the interpolation makes the holes about 10% too heavy.", "The remaining notes are on the crystal's structure and ground state.", "The crystal's relaxation moved far from the starting structure.", "The crystal's relaxation began in space group P-1 with 8 atoms in the primitive cell, and ended within 0.03 Å of the higher symmetry of space group P-31m.", "The lowest calculated mixture of competing phases rests on the fitted energy of Co, with which that metal's compounds are usually off by 0.1 eV for each of its atoms, and seldom by over 0.3. Alloys and other metal-rich compounds of Co are left out in r²SCAN+U+rVV10, and one of them might lower the mixture.", "The magnetic order is undecided, since the lowest states are too close to rank with confidence.", "The ground state's band edges weren't searched for again with spin–orbit coupling, so its gap with that may be too wide."], "on_the_method": {"known_error": "We have no test on magnets or on bands as narrow as its electrons' and holes', whose masses depend strongly on the functional and the U, and whose real carriers often hop as small polarons."}}, "run_times": {"this_property": ["r²SCAN+U+rVV10 single point with band energies, 5 runs (16 atoms, 80 k-points, spin-polarised): from 92 s (bands at 8 k-points) to 8.4 min (bands at 320 k-points) on 16 vCPUs (Intel Xeon), summing to 25 min.", "BoltzTraP2, band interpolation and Boltzmann transport (16 atoms, 32 bands, 296 irreducible k-points): 8 s on 4 vCPUs (Intel Xeon).", "Together these used 6.7 vCPU-hours."]}}